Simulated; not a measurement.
{"material": "amorphous SiO₂/largely crystalline HfO₂ with an oxide layer of 75% Sr and 25% Eu", "family": "dipole layers between amorphous silica and largely crystalline hafnia", "design": {"dopant": "Eu", "codopant": "Sr", "share": 75}, "added_cations_1e14_per_cm2": {"Eu": 1.81, "Sr": 5.44}, "method": "Learned potentials made this structure. NEP89 quenched the two films, and PET-MAD relaxed them, and then, with every mass set to 25 u, melted the middle of the stack at 5000 K, held it at 3200 K for 4.5 ps, cooled it to 1400 K in 9 ps and then to 100 K, and relaxed it. r²SCAN in VASP at 420 eV (PAW, Γ point, dipole correction) then relaxed it for up to 12 steps, towards 0.12 eV/Å. Atoms tagged 0 stayed where the potentials put them, and those tagged 2 moved as one body. A threshold shift is the vacuum step of a blank, which is the same stack with a layer of HfO₂, less this stack's. The learned potential is poor for open 4f shells, so it melted Y in place of Eu, and only the DFT relaxation tells the two apart. There Eu is trivalent, with its 4f electrons held in the core, so their levels are left out of the gap. Our DFT code has no PAW file of Eu, Gd or Yb with 4f in the core, so VASP calculated these cells. The undoped ones are our DFT code's.", "check_against_measurements": "This method missed its check: for six elements, differences between mean shifts were 0.32 V off, where 0.25 was allowed and predicting no change gives 0.44. That supports a large change's direction, and not its size. The other quantities are unchecked. No measured shift was compared for Eu. Measured with Sr alone, in other stacks: the most negative of five caps of unknown dose (Kirsch et al., Applied Physics Letters, 2008), whose shifts were 0.25 to 0.6 V in size (Sivasubramani et al., VLSI Symposium 2007).", "limits": "There is no silicon channel, gate metal or fixed charge, and the layer was put at the interface by hand. The potentials have no explicit long-range electrostatics. PET-MAD's energies favour large dipoles more than r²SCAN's do, so it probably exaggerates differences between layers. The slab's free faces can set its gap. The melt's height is fixed by an assumed volume for each oxide, which the added thickness mostly repeats.", "note": "This is one small glass. Its step scatters from glass to glass by 0.6 to 1.2 V, depending on the layer, so only the mean of many is a prediction. A state's shares are of its weight inside VASP's PAW spheres, and another division would give other shares.", "zero_of_the_shifts": "The blank only adds HfO₂ to HfO₂, which should shift nothing, yet its vacuum step lies 0.26 ± 0.05 V from that of the stack with no layer, for an unknown cause. So the zero of these shifts is unsure by about that much, and those from the blank were mostly more negative than the measured ones.", "threshold_shift_of_all_cells_V": {"mean": -1.008, "standard_error": 0.083, "cells": 128, "mean_from_the_stack_with_no_layer": -0.743}, "r2SCAN": {"vacuum_step_hafnia_less_silica_eV": -0.367, "slab_gap_eV": 3.972, "highest_filled_state_shares": {"O": 0.92, "Si": 0.0, "Hf": 0.07, "Eu": 0.01, "Sr": 0.01}, "lowest_empty_state_shares": {"O": 0.19, "Si": 0.0, "Hf": 0.78, "Eu": 0.01, "Sr": 0.02}, "threshold_shift_V": -1.462, "largest_force_left_eV_per_angstrom": 0.061, "dopants": {"Eu": {"effective_coordination_number": 5.49, "oxygen_bond_angstrom": 2.33, "share_of_its_oxygens_on_Si": 0.36, "share_of_its_oxygens_on_Hf": 0.64}, "Sr": {"effective_coordination_number": 5.99, "oxygen_bond_angstrom": 2.582, "share_of_its_oxygens_on_Si": 0.47, "share_of_its_oxygens_on_Hf": 0.62}}, "Si_O_Si_bridges": 43, "oxygens_on_one_Si": 10, "O_O_bonds": 0}, "structure_from_the_learned_potentials": {"cell_angstrom": [10.5, 10.5, 29.0], "elements": "O O Si O O Si O O O O Si Si O Si O O Si Si Si O Si O O O Si Si O O O O Si Si O O O O Si O O O O O Si O Si Si O Si O O O O Si O O O O O O O O Si O Si Si Si O O Si O O O O O Hf O O O O O O Hf Hf Hf Hf O Hf Hf O O O O O O O Hf O Hf O O O O O O Hf O Hf Hf O O Hf O Hf O O O O O Hf Hf Hf O O Hf O O O Hf O O O Hf Hf O O Hf O O O O Hf Hf O O Eu O Sr O O Sr O Eu Sr O O O Sr Sr Sr O O", "tags": "10011100110111100111001010010100011010000001010000110001011001111111010121122121211112211111222221211221122211222122111111112222111221221211222211111111111111111", "positions_angstrom": [[10.086, 5.415, 11.295], [4.109, 6.675, 7.457], [1.584, 4.051, 7.98], [0.775, 1.342, 13.71], [7.507, 5.821, 11.055], [10.446, 3.981, 10.579], [2.352, 7.379, 5.703], [8.678, 5.124, 7.597], [4.061, 1.897, 10.19], [9.065, 3.591, 9.721], [1.629, 8.667, 6.424], [8.853, 6.34, 11.886], [1.398, 8.22, 13.25], [1.485, 8.991, 9.566], [5.242, 7.069, 10.836], [1.655, 8.47, 8.05], [7.398, 9.168, 8.513], [2.305, 7.584, 12.112], [6.335, 9.426, 13.967], [1.854, 4.292, 14.31], [3.836, 0.393, 6.282], [2.869, 3.189, 7.512], [2.814, 6.102, 12.54], [0.127, 3.354, 7.816], [3.027, 4.614, 13.268], [7.943, 5.652, 6.233], [7.91, 9.407, 5.413], [10.474, 9.438, 9.847], [6.96, 10.434, 7.593], [1.879, 7.76, 10.557], [5.672, 6.67, 7.876], [6.789, 10.482, 5.972], [5.194, 10.15, 5.732], [2.402, 10.326, 9.865], [3.686, 8.588, 12.22], [5.534, 3.272, 6.638], [9.249, 9.449, 10.901], [0.074, 8.82, 5.936], [6.182, 8.06, 8.572], [6.534, 6.389, 6.545], [7.602, 4.289, 5.36], [2.514, 9.981, 6.03], [3.943, 3.288, 6.282], [4.868, 9.798, 10.183], [9.007, 8.393, 6.139], [5.08, 8.624, 11.324], [3.984, 0.674, 7.887], [2.973, 6.073, 6.451], [8.116, 2.613, 7.263], [3.692, 1.853, 5.528], [0.011, 2.731, 11.626], [1.328, 4.21, 9.662], [9.042, 3.619, 8.111], [3.614, 4.779, 5.628], [7.008, 1.477, 5.328], [4.499, 4.625, 13.98], [8.846, 6.849, 5.586], [3.087, 3.463, 12.072], [8.609, 6.164, 13.439], [8.65, 8.45, 7.737], [5.913, 5.393, 8.844], [3.883, 0.438, 9.492], [8.208, 7.816, 16.727], [9.982, 1.615, 12.741], [4.506, 2.914, 11.432], [6.01, 5.658, 10.464], [5.085, 10.382, 14.374], [5.376, 4.29, 11.071], [7.038, 2.917, 6.097], [7.897, 9.622, 9.984], [1.665, 5.462, 7.202], [5.297, 2.074, 12.497], [0.41, 5.914, 23.666], [4.442, 4.409, 17.92], [10.233, 2.13, 18.373], [8.05, 7.655, 21.657], [5.329, 0.66, 21.852], [9.547, 0.15, 11.969], [8.094, 2.404, 23.612], [2.809, 10.312, 15.538], [0.404, 2.414, 23.671], [4.918, 4.146, 15.973], [0.873, 7.785, 19.816], [6.448, 6.978, 16.35], [3.814, 6.363, 18.14], [0.402, 9.417, 23.673], [6.802, 4.155, 23.239], [6.348, 7.555, 19.854], [10.431, 9.59, 16.376], [6.272, 0.573, 17.218], [10.214, 5.902, 20.121], [2.181, 6.116, 19.379], [8.05, 4.153, 21.654], [8.094, 9.4, 23.618], [5.329, 4.16, 21.849], [1.552, 7.665, 23.244], [0.079, 0.662, 21.855], [2.654, 0.934, 19.499], [2.8, 7.671, 21.657], [4.532, 1.915, 19.898], [7.743, 9.989, 14.473], [8.05, 0.652, 21.659], [5.329, 7.663, 21.851], [1.438, 2.416, 19.936], [1.744, 9.611, 17.127], [0.077, 7.665, 21.857], [4.214, 2.411, 22.138], [6.8, 7.656, 23.242], [1.838, 9.554, 19.296], [6.113, 2.497, 15.525], [1.55, 0.665, 23.247], [8.099, 5.899, 23.612], [9.465, 2.409, 22.141], [8.918, 0.644, 17.87], [5.653, 2.408, 23.666], [2.845, 9.416, 23.617], [3.497, 2.569, 15.898], [3.912, 0.27, 17.954], [1.16, 4.463, 19.922], [9.045, 9.162, 18.088], [4.596, 0.912, 16.084], [9.76, 9.123, 20.027], [4.444, 6.175, 16.136], [5.663, 0.22, 19.128], [2.801, 4.163, 21.653], [2.85, 5.915, 23.607], [2.848, 2.418, 23.615], [9.467, 5.909, 22.14], [7.19, 9.302, 19.181], [7.447, 6.154, 19.117], [4.791, 6.116, 20.033], [9.463, 9.412, 22.144], [6.799, 0.655, 23.244], [2.665, 7.828, 17.154], [5.657, 5.909, 23.663], [4.217, 5.912, 22.135], [4.641, 9.342, 20.077], [0.079, 4.16, 21.855], [5.441, 7.63, 17.988], [0.053, 7.696, 18.071], [1.555, 4.162, 23.241], [4.213, 9.412, 22.142], [5.652, 9.408, 23.67], [2.8, 0.669, 21.66], [8.042, 1.337, 15.801], [6.851, 5.062, 16.129], [9.303, 5.626, 17.658], [5.975, 7.995, 14.694], [9.283, 2.691, 19.979], [9.639, 8.398, 14.356], [9.154, 7.972, 11.624], [1.259, 2.603, 15.528], [3.03, 0.551, 13.01], [0.622, 4.058, 18.082], [9.703, 2.698, 16.436], [1.444, 1.161, 17.697], [6.325, 4.079, 19.582], [3.448, 7.872, 14.851], [6.976, 3.818, 13.367], [6.238, 9.103, 12.345], [8.742, 2.145, 13.622]]}, "structure_after_r2SCAN": {"cell_angstrom": [10.5, 10.5, 29.0], "elements": "O O Si O O Si O O O O Si Si O Si O O Si Si Si O Si O O O Si Si O O O O Si Si O O O O Si O O O O O Si O Si Si O Si O O O O Si O O O O O O O O Si O Si Si Si O O Si O O O O O Hf O O O O O O Hf Hf Hf Hf O Hf Hf O O O O O O O Hf O Hf O O O O O O Hf O Hf Hf O O Hf O Hf O O O O O Hf Hf Hf O O Hf O O O Hf O O O Hf Hf O O Hf O O O O Hf Hf O O Eu O Sr O O Sr O Eu Sr O O O Sr Sr Sr O O", "tags": "10011100110111100111001010010100011010000001010000110001011001111111010121122121211112211111222221211221122211222122111111112222111221221211222211111111111111111", "positions_angstrom": [[10.078, 5.424, 11.227], [4.109, 6.675, 7.457], [1.584, 4.051, 7.98], [0.774, 1.349, 13.672], [7.474, 5.813, 11.031], [10.452, 3.977, 10.56], [2.352, 7.379, 5.703], [8.678, 5.124, 7.597], [4.053, 1.864, 10.17], [9.061, 3.583, 9.715], [1.629, 8.667, 6.424], [8.833, 6.308, 11.843], [1.371, 8.112, 13.206], [1.459, 8.983, 9.556], [5.16, 7.004, 10.784], [1.655, 8.47, 8.05], [7.398, 9.168, 8.513], [2.286, 7.541, 12.048], [6.384, 9.244, 13.863], [1.845, 4.4, 14.26], [3.836, 0.393, 6.282], [2.869, 3.189, 7.512], [2.843, 6.061, 12.409], [0.127, 3.354, 7.816], [3.008, 4.597, 13.171], [7.943, 5.652, 6.233], [7.91, 9.407, 5.413], [10.445, 9.399, 9.827], [6.96, 10.434, 7.593], [1.857, 7.73, 10.503], [5.672, 6.67, 7.876], [6.789, 10.482, 5.972], [5.194, 10.15, 5.732], [2.373, 10.315, 9.852], [3.65, 8.562, 12.163], [5.534, 3.272, 6.638], [9.233, 9.427, 10.896], [0.074, 8.82, 5.936], [6.182, 8.06, 8.572], [6.534, 6.389, 6.545], [7.602, 4.289, 5.36], [2.514, 9.981, 6.03], [3.943, 3.288, 6.282], [4.838, 9.749, 10.132], [9.007, 8.393, 6.139], [5.035, 8.564, 11.26], [3.984, 0.674, 7.887], [2.973, 6.073, 6.451], [8.116, 2.613, 7.263], [3.692, 1.853, 5.528], [0.024, 2.725, 11.59], [1.333, 4.211, 9.648], [9.042, 3.619, 8.111], [3.614, 4.779, 5.628], [7.008, 1.477, 5.328], [4.491, 4.55, 13.844], [8.846, 6.849, 5.586], [3.03, 3.427, 12.0], [8.613, 6.048, 13.389], [8.65, 8.45, 7.737], [5.913, 5.393, 8.844], [3.86, 0.413, 9.485], [8.235, 7.623, 16.528], [9.994, 1.591, 12.688], [4.474, 2.869, 11.423], [5.975, 5.614, 10.462], [5.167, 10.223, 14.308], [5.372, 4.227, 11.048], [7.038, 2.917, 6.097], [7.886, 9.625, 9.979], [1.665, 5.462, 7.202], [5.223, 2.008, 12.502], [0.434, 5.679, 23.425], [4.377, 4.197, 17.721], [10.229, 1.891, 18.207], [8.074, 7.42, 21.416], [5.354, 0.425, 21.611], [9.565, 0.149, 11.913], [8.119, 2.168, 23.371], [2.863, 10.097, 15.396], [0.429, 2.179, 23.43], [4.886, 3.97, 15.798], [0.892, 7.542, 19.589], [6.479, 6.761, 16.217], [3.824, 6.179, 17.962], [0.427, 9.182, 23.432], [6.827, 3.92, 22.998], [6.354, 7.356, 19.638], [10.449, 9.427, 16.262], [6.272, 0.387, 17.097], [10.241, 5.656, 19.88], [2.198, 5.893, 19.186], [8.074, 3.917, 21.413], [8.119, 9.165, 23.377], [5.354, 3.925, 21.608], [1.576, 7.43, 23.002], [0.104, 0.427, 21.614], [2.644, 0.721, 19.311], [2.824, 7.436, 21.416], [4.52, 1.7, 19.707], [7.814, 9.797, 14.304], [8.074, 0.416, 21.418], [5.354, 7.428, 21.61], [1.44, 2.199, 19.757], [1.778, 9.43, 16.96], [0.102, 7.429, 21.616], [4.238, 2.175, 21.897], [6.825, 7.42, 23.001], [1.856, 9.334, 19.11], [6.066, 2.32, 15.454], [1.574, 0.43, 23.006], [8.124, 5.664, 23.371], [9.49, 2.174, 21.9], [8.935, 0.426, 17.739], [5.678, 2.173, 23.425], [2.87, 9.181, 23.376], [3.48, 2.383, 15.633], [3.913, 0.062, 17.794], [1.192, 4.226, 19.698], [9.062, 8.937, 17.908], [4.601, 0.745, 15.968], [9.788, 8.887, 19.809], [4.482, 5.995, 15.997], [5.668, -0.012, 18.969], [2.825, 3.928, 21.412], [2.875, 5.68, 23.366], [2.872, 2.183, 23.374], [9.492, 5.674, 21.899], [7.205, 9.085, 18.976], [7.414, 5.968, 18.785], [4.823, 5.89, 19.807], [9.488, 9.176, 21.903], [6.823, 0.42, 23.003], [2.676, 7.631, 17.005], [5.681, 5.673, 23.422], [4.242, 5.676, 21.894], [4.685, 9.068, 19.866], [0.104, 3.924, 21.614], [5.436, 7.466, 17.797], [0.064, 7.461, 17.856], [1.579, 3.927, 23.0], [4.237, 9.177, 21.901], [5.677, 9.173, 23.429], [2.825, 0.434, 21.419], [8.025, 1.155, 15.67], [6.841, 4.85, 15.875], [9.338, 5.354, 17.429], [6.031, 7.81, 14.576], [9.324, 2.536, 19.77], [9.665, 8.18, 14.343], [9.122, 7.945, 11.613], [1.235, 2.691, 15.519], [3.018, 0.522, 13.032], [0.791, 3.806, 17.812], [9.573, 2.627, 16.411], [1.454, 0.956, 17.53], [6.323, 3.854, 19.335], [3.501, 7.711, 14.727], [7.012, 3.792, 13.337], [6.241, 8.975, 12.242], [8.735, 2.109, 13.543]]}, "run_times": ["melt and quench of 2 cells with the learned potential PET-MAD, 64 runs (161 atoms): 1,931 to 5,747 s each on 4 vCPUs (AMD EPYC, Intel Xeon).", "r²SCAN relaxation in VASP, 128 runs (161 atoms): 1,063 to 5,224 s each on 16 vCPUs (AMD EPYC, Intel Xeon).", "HSE06 single point in VASP, 4 runs (161 atoms): 1,303 to 2,457 s each on 16 vCPUs (AMD EPYC, Intel Xeon)."]}